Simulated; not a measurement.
{"step": "HfI* + H* → Hf* + HI*", "face": "HfSi(210)", "about": "Part of a network of reactions for the thermal atomic layer deposition of HfSi on itself. The slab was cut from the crystal at rev-vdW-DF2's lattice (a = 6.878, b = 3.778, c = 5.234 Å), and is 6.0 Å thick, with its lowest 42% of atoms held and Si outermost. In rev-vdW-DF2 it had the lowest surface energy of 39 endings of 9 low-index faces that aren't polar, each in its smallest cell, at chemical potentials midway between those of the film's equilibria with its two neighbouring solids. In rev-vdW-DF2's tests of this slab with Cl, CO and an adatom, a finer k-mesh than the energies' moved an energy of adsorption by up to 0.004 eV (0.2%), a wider cell (where the site was the same) by 0.009 eV (0.5%), and more held layers by 0.07 eV (4.1%), where the percentages are of those energies' mean size.", "method": "Plane-wave PAW DFT in our DFT code. rev-vdW-DF2 made the structures and vibrations, from starts that learned potentials proposed, and r²SCAN+rVV10, optB88-vdW and RPBE are single points on those structures. optB88-vdW is close kin to rev-vdW-DF2, so their agreement shows little, and RPBE has no dispersion, so it binds large fragments too weakly. A star marks what is adsorbed. Each fragment is alone in its cell on a clean face, where a film that grows is crowded and rough. Energies are electronic, with no zero-point energy unless they say so. The slab is Hf24Si24, with its lowest 20 atoms held, in a cell of 1.07 nm² by 22.5 Å, with a dipole correction. Its k-mesh is 2×2 shifted for structures and 3×3 for energies, which are extrapolated from a Gaussian smearing of 0.2 eV. Each energy had a search for lower electronic states. rev-vdW-DF2's also tested for a magnet, and the other methods have spin only where it found one. Wavenumbers are with the slab held still, so by the reduced mass the stretch of a bond to one of its atoms is too low, by up to about half where that atom is much the lighter. Reactants and products are each at their lowest found, and apart, from runs that aren't among those timed here. Atoms count as bonded within 1.22 times the sum of their covalent radii plus 0.1 Å, and hollows of different stacking aren't told apart.", "search": "The learned potential PET-MAD began 36 scans and 80 guesses with the bonds half made, and refined the lowest. DFT tried 1 of the lowest paths, and a lower one may exist. Moves between sites and conformers are taken to be faster than the step. One calculator jumped between all these structures, which is the likely cause of any warning on its trajectory's energy.", "known_errors": ["Against 15 barriers of small molecules on Ru, Rh, Ir and NiAl, derived from measurements (three are those of functionals that match molecular beams, one of them RPBE), the mean absolute error was 0.41 eV (46% of the mean size) in rev-vdW-DF2, 0.50 (55%) in r²SCAN+rVV10, 0.35 (39%) in optB88-vdW and 0.16 (18%) in RPBE. On average rev-vdW-DF2 put the 7 from the gas 0.56 eV (77%) too low, the 5 splittings on the surface 0.29 eV (31%) too low and the 3 recombinations 0.28 eV (22%) too high. In rev-vdW-DF2, 29 differences between them of over 0.2 eV (0.87 on average) were 58% off, and 86% had the right sign. So rev-vdW-DF2 missed our pass mark (0.2 eV and 25%, with differences under 50% off and 85% right in sign). RPBE met it. Trends between faces are barely tested. No measured case had a halogen, a precursor or a large ligand, or was on Mo or a silicide.", "In all 26 whole reactions that were checked against tabulated enthalpies (of metal halides, carbonyls and RuO₄), all four methods put the way from the gaseous precursor to the film too far uphill, by a mean 1.6 to 1.9 eV a molecule (47% to 57% of the mean size). Their spread doesn't show this error, and how it's shared among the steps is unknown.", "A random 162 steps were searched again on PET-MAD alone, about three times as hard and from another seed. In rev-vdW-DF2 its top was over 0.1 eV lower (about 14% of a typical barrier) in 24, and that much higher in 11. Only 10 of the lower ones were converged saddles that lead to the products, and those were at most 0.5 eV lower.", "As a test of the program alone, VASP made r²SCAN+rVV10 single points on the same structures for 1099 steps of smaller fragments without spin. Its barriers differed from our DFT code's by a mean 0.004 eV (0.6% of their mean size), and by at most 0.03."], "outcome": "On the lowest proposed path DFT couldn't converge this step's saddle, so the barrier is only an estimate, which may be too high or too low. The top is no stationary point: DFT relaxed it with its reacting coordinates held where PET-MAD's path was highest, and with springs on any other bond within the adsorbate that was about to part. Its distances from the slab were held too, as a first relaxation slid away from that point or was otherwise unsound. ", "reaction_energy_eV": {"rev-vdW-DF2": 2.28, "r²SCAN+rVV10": 2.54, "optB88-vdW": 2.29, "RPBE": 2.22, "range": "0.32 eV, 14% of their mean size (0.26 eV without RPBE)", "signs": "agree"}, "in_rev-vdW-DF2": {"apart": {"HfI*": "Hf to 4 Hf and 2 Si; I to 1 Hf", "H*": "H to 2 Hf", "Hf*": "Hf to 4 Hf and 2 Si", "HI*": "I to 1 Hf"}, "at_the_top": {"bonds_to_the_slab_Å": {"Hf1–Si(s)": [2.48, 2.79], "Hf1–Hf(s)": [3.0, 3.19, 3.23, 3.58], "I2–Hf(s)": [3.2, 3.33], "H3–Hf(s)": [2.26]}, "own_bonds_Å": {"I2–H3": 1.73}, "bader_charge_e": 0.1, "bader_charges_e": {"Hf1": 0.48, "I2": -0.2, "H3": -0.18}, "work_function_eV": {"clean": 4.4, "with_it": 3.78}, "d_band_centre_of_the_bonded_atoms_when_clean_eV": 1.44, "largest_move_of_a_slab_atom_Å": 0.44, "wavenumbers_cm-1": "179i 10i 31 51 75 126 146 451 1224", "structure_Å": "Hf1 0.00 0.00 1.33; I2 -1.21 4.66 2.13; H3 -2.23 3.73 1.09; Si(s) -0.29 -0.04 -1.14; Hf(s) 2.11 1.17 -0.82; Hf(s) -1.77 -2.23 -0.84; Hf(s) -0.83 2.61 -0.29; Hf(s) 1.45 -1.95 -0.43; Si(s) -2.46 0.41 0.09; Hf(s) -0.22 5.87 -0.80"}}, "run_times": ["a search for a fragment's poses with the learned potential PET-MAD (50 atoms): 123 s on 16 vCPUs (Intel Xeon).", "a search for a step's saddles with the learned potential PET-MAD (51 atoms): 628 s on 16 vCPUs (Intel Xeon).", "rev-vdW-DF2 search for a saddle and its ends in our DFT code, with the learned potential PET-MAD choosing the steps (51 atoms): 732 s on 16 vCPUs (Intel Xeon).", "rev-vdW-DF2 relaxation of a slab in our DFT code (48 atoms): 69 s on 16 vCPUs (Intel Xeon).", "rev-vdW-DF2 single point on a slab in our DFT code, with a search for lower electronic states, 3 runs (48 to 51 atoms): 25 to 248 s each on 16 vCPUs (AMD EPYC, Intel Xeon).", "r²SCAN+rVV10 single point on a slab in our DFT code, with a search for lower electronic states, 2 runs (48 to 51 atoms): 90 to 153 s each on 16 vCPUs (AMD EPYC).", "optB88-vdW single point on a slab in our DFT code, with a search for lower electronic states, 2 runs (48 to 51 atoms): 50 to 51 s each on 16 vCPUs (AMD EPYC).", "RPBE single point on a slab in our DFT code, with a search for lower electronic states, 2 runs (48 to 51 atoms): 24 to 29 s each on 16 vCPUs (AMD EPYC).", "rev-vdW-DF2 relaxation of a held top in our DFT code, with the learned potential PET-MAD choosing the steps (51 atoms): 104 s on 16 vCPUs (Intel Xeon).", "rev-vdW-DF2 force constants of an adsorbate by finite differences in our DFT code (51 atoms): 701 s on 16 vCPUs (Intel Xeon)."]}